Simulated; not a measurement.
{"formula": "Sc3Ni2CuZn3", "space_group": "P-62m", "property": "plasma frequency and Fermi velocity", "method": {"name": "r²SCAN", "program": "The DFT code and BoltzTraP2 26.3.1", "known_error": "In our tests on 28 metals, its plasma frequencies missed the measured ones by 13% in the median and were mostly too high, most of all in the magnets Fe and FeSn, at 1.7 and 2.6 times the measured."}, "notes": ["BoltzTraP2 interpolated the bands from 2100 irreducible k-points. The sums over the Fermi surface are at 300 K, without spin–orbit coupling. The plasma frequency is Drude's, unscreened. All electrons are taken to have one mean free path λ, which isn't calculated. Correlations that make electrons heavier are left out."], "structure": {"cell": {"a": 6.892, "c": 3.393}, "sites": [["Sc", "3f", 0.411, 0, 0], ["Ni", "2d", "1/3", "2/3", 0.5], ["Cu", "1a", 0, 0, 0], ["Zn", "3g", 0.7404, 0, 0.5]], "relaxed_in": "r²SCAN", "starting_structure": "a calculated one from the Open Quantum Materials Database"}, "values": {"plasma_frequency_eV": 4.57, "rms_fermi_velocity_1e5_m_per_s": 4.22, "resistivity_times_mean_free_path_1e-16_ohm_m2": 10.8, "lowest_plasma_frequency_eV": 4.0, "highest_plasma_frequency_eV": 5.55, "resistivity_times_mean_free_path_along_best_axis_1e-16_ohm_m2": 7.4, "resistivity_times_mean_free_path_along_worst_axis_1e-16_ohm_m2": 14.0}, "ground_state": {"method": "r²SCAN", "program": "dft", "energy_above_hull_meV_per_atom": 15, "magnetic_order": "none"}, "notes_on_the_results": {"notes": ["The plasma frequency is 4.00 eV in the ab plane and 5.55 along c, with a root mean square of 4.57. On their own k-mesh, these sums have 0.70 states per eV and atom at the Fermi level.", "The resistivity times λ is 14.0 × 10⁻¹⁶ Ω m² in the ab plane and 7.40 along c, with a harmonic mean of 10.8."]}, "run_times": {"this_property": ["r²SCAN single point with band energies, 2 runs (9 atoms, 432 k-points): 21 s (bands at 64 k-points) and 27 s (bands at 140 k-points) on 4 vCPUs (AMD EPYC).", "r²SCAN single point with band energies, 8 runs (9 atoms, 432 k-points): from 16 s (bands at 336 k-points) to 33 s (bands at 1,050 k-points) on 16 vCPUs (AMD EPYC), summing to 3.3 min.", "BoltzTraP2, band interpolation and Boltzmann transport, 5 runs (9 atoms, 7 bands): from 5 s (64 irreducible k-points) to 37 s (2,100 irreducible k-points) on 4 vCPUs (Intel Xeon), summing to 65 s.", "Together these used 60 vCPU-minutes."]}}